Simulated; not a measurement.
{"title": "On CoCl₂(10-14) with one added CoCl₂ unit, one Co atom takes 2 I in exchange for the surface's halide", "sort": "ligand exchange", "process": "A model of a step in thermal atomic layer etching. Materials and reagents are varied systematically, so this pair needn't be a known or workable etch.", "surface": "CoCl₂(10-14) with one added CoCl₂ unit. The reacting atom is the added Co. As prepared it has 4 Cl as neighbours, of which 1 Cl is terminal. But the starting surface here is a rebuilt form that a search found, 0.15 eV below the prepared one in r²SCAN+rVV10, in which the Co atom has moved 2.9 Å and has 4 Cl as neighbours.", "notation": "Each energy is that of its equation's right side less the left, so it's negative where energy is released. What isn't in square brackets is a gas.", "series": [{"series": "On chlorides, heavier halides and chlorinated surfaces, a metal atom takes 2 I in exchange for the surface's halide", "what_changes": "the surface", "here": "CoCl₂(10-14) with one added CoCl₂ unit"}, {"series": "On CoCl₂(10-14) with one added CoCl₂ unit, one Co atom takes 2 of an anionic ligand in exchange for the surface's halide", "what_changes": "the ligand", "here": "I"}, {"series": "On CoCl₂(10-14) with one added CoCl₂ unit, one Co atom takes one I after another", "what_changes": "their number", "here": 2}, {"series": "On chlorides, heavier halides and chlorinated surfaces, a metal atom takes as many I as its valence", "what_changes": "the surface", "here": "CoCl₂(10-14) with one added CoCl₂ unit"}], "method": {"slab": "The slab was cut from the crystal, at r²SCAN+rVV10's lattice, as a stoichiometric and nonpolar one whose ending the learned potential PET-MAD chose. Both its sides were relaxed in r²SCAN+rVV10 before its lowest atoms were held. One formula unit was then put on top, in the lowest place that the potential found, as a model of a rough surface. Its ions start in high spin, all parallel. The searches for lower electronic states keep that order, and no Hubbard U is used. For this record DFT relaxed all but the 18 held atoms of the slab's 75 (Co₂₅Cl₅₀), in a periodic cell of 12.70 by 12.70 Å at 67° (1.49 nm²) that is 30 Å high.", "dft": "Plane-wave PAW DFT in our DFT code, with a cutoff of 570 eV (around which the plane waves fade out), the Γ point alone, Gaussian smearing of 0.02 eV and a dipole correction. Each gas is one molecule in a box, at the same cutoff. Structures were converged on r²SCAN+rVV10's own forces, to 0.03 eV/Å unless a doubt says otherwise, by our optimiser, in which a learned potential only chooses the next point. Each energy is then a single point with a search for lower electronic states, magnetic ones included. The values in HSE06-D3(BJ), rev-vdW-DF2, RPBE and ωB97M-V are such single points on r²SCAN+rVV10's structures, and not those methods' own minima or saddles. RPBE has no dispersion term, so can put a state that dispersion binds, as it does a large adsorbed molecule, far too high.", "search": "Each changed surface was searched with the potential PET-MAD-S 1.6, learned from r²SCAN without spin, with D3(BJ) added, in 144 to 480 relaxations from random starts, short hot dynamics, ligands placed anew and hops of anions. That potential was shown Mg in place of Co, and Zn for the reacting atom. The lowest forms were then annealed and ranked again by a second learned potential, for further starts. Only forms in which every ligand is whole and bonded to the reacting atom, and no other metal atom has moved by over 1.6 Å, were counted. Those counts include a deeper search, from new starts and with more moves of anions, for the surface with 2 I on its Co atom and 2 Cl fewer and the surface without its Co atom and 2 Cl. The vacancy was also searched without the limit on moves, which gained 0.1 eV at most. More starts were then made from these states' forms and their relatives' (with other ligands, or more or fewer, on this slab or a like one), and most were first relaxed and ranked with a second learned potential. Such a start led DFT to the given form of [the starting surface] and [the surface with 1 I on its Co atom and 1 Cl fewer]. This record's counts and times leave out that ranking, and the starts that weren't kept. Molecules' shapes and spins were searched with the learned potential OrbMol-v2. DFT relaxed the lowest one or few of each, and its own lowest is given. A lower form may exist.", "crystal": "The bulk crystal is CoCl₂ in the space group R-3m, relaxed in r²SCAN+rVV10, with a 7×7×7 mesh of k-points. It starts as a ferromagnet, and its largest moment in μB ends at 2.7 in HSE06-D3(BJ), 2.5 in RPBE, 2.5 in rev-vdW-DF2, 2.6 in r²SCAN+rVV10 and 2.7 in ωB97M-V."}, "known_errors": ["This sort missed our check against the temperatures at which chlorosilanes and TiCl₄ begin to etch fluoride powders, which tests only an order. Over 17 cases, the energy of an atom's whole removal from one flat face in r²SCAN+rVV10 put 28 of 38 like pairs (74%) in the measured order, where the mark was 75% and chance gives 50%. Those cases rest on seven slabs, and no other ligand or sort of surface was tested.", "A search with twice the effort and another seed led DFT to a form of one of the changed surfaces over 0.1 eV lower in 11 of 46 repeated cases (by up to 1.33 eV). Those repeats were made without any deeper search. On halides, slabs with 1.5 to 2.1 times the atoms changed 12 cases' energies by 0.076 eV on average (2.1% of their mean size), and by at most 0.22. VASP, on the same structures and where it found the same total moments, changed 26 cases' energies by 0.035 eV on average (1.3% of their mean size), and by at most 0.18. A finer k-mesh changed 24 cases' energies by 0.007 eV on average (0.2% of their mean size), and by at most 0.08.", "With two or more ligands on the atom, one search alone can miss a far lower form. ", "Molecules and crystals passed our check of the changes between like cases, against measured or tabulated enthalpies, which include the vibrations that these energies lack. r²SCAN+rVV10's mean errors, with their shares of the enthalpies' mean size, were 0.17 eV (5%) for 19 sublimations of halides, 0.10 eV (9%) for 13 gaseous dimers and adducts, 0.31 eV (33%) for 9 gas reactions that each exchange two to four F for Cl (half of it from InF₃ alone) and 0.33 eV (35%) for 4 reactions that form gaseous acetylacetonates. In the first two groups its values mostly lie above the enthalpies. On r²SCAN+rVV10's structures the four shares were 4, 8, 50 and 52% in HSE06-D3(BJ); 11, 10, 39 and 46% in rev-vdW-DF2; 43, 42, 41 and 53% in RPBE; 4, 5, 35 and 24% in ωB97M-V.", "Energies are electronic ones, extrapolated to no smearing, with no zero-point, thermal or entropy terms and no spin–orbit coupling. They hold for this slab and coverage, and the slab's size wasn't varied for this case.", "These are differences between minima. No barrier was calculated, nor any decomposition of the ligands, and each gas is the one written molecule, though some would condense or form larger ones."], "values": [{"quantity": "energy to take up the last ligand from its acid", "definition": "[the surface with 1 I on its Co atom and 1 Cl fewer] + HI → [the surface with 2 I on its Co atom and 2 Cl fewer] + HCl", "eV": {"r²SCAN+rVV10": -0.18, "HSE06-D3(BJ)": -0.24, "rev-vdW-DF2": -0.24, "RPBE": -0.2}, "agreement": "The 3 methods with dispersion agree on the sign, and span 0.06 eV, or 33% of r²SCAN+rVV10's value. RPBE, without dispersion, has the same sign as r²SCAN+rVV10."}, {"quantity": "energy for the atom to leave with its ligands", "definition": "[the surface with 2 I on its Co atom and 2 Cl fewer] → [the surface without its Co atom and 2 Cl] + CoI₂", "eV": {"r²SCAN+rVV10": 1.56, "HSE06-D3(BJ)": 1.52, "rev-vdW-DF2": 1.58, "RPBE": 0.31}, "agreement": "The 3 methods with dispersion agree on the sign, and span 0.06 eV, or 4% of r²SCAN+rVV10's value. RPBE, without dispersion, has the same sign as r²SCAN+rVV10."}, {"quantity": "energy for the atom to leave as its plain halide", "definition": "[the starting surface] → [the surface without its Co atom and 2 Cl] + CoCl₂", "eV": {"r²SCAN+rVV10": 1.56, "HSE06-D3(BJ)": 1.38, "rev-vdW-DF2": 1.44, "RPBE": 0.37, "ωB97M-V": 1.33}, "agreement": "The 4 methods with dispersion agree on the sign, and span 0.23 eV, or 15% of r²SCAN+rVV10's value. RPBE, without dispersion, has the same sign as r²SCAN+rVV10."}, {"quantity": "energy of the whole removal from this site", "definition": "[the starting surface] + 2 HI → [the surface without its Co atom and 2 Cl] + CoI₂ + 2 HCl", "eV": {"r²SCAN+rVV10": 1.17, "HSE06-D3(BJ)": 0.96, "rev-vdW-DF2": 1.03, "RPBE": -0.07, "ωB97M-V": 1.01}, "agreement": "The 4 methods with dispersion agree on the sign, and span 0.21 eV, or 18% of r²SCAN+rVV10's value. RPBE, without dispersion, has the opposite sign to r²SCAN+rVV10."}, {"quantity": "energy of the whole removal from the bulk crystal", "definition": "[one Co atom's share of the bulk crystal] + 2 HI → CoI₂ + 2 HCl", "eV": {"r²SCAN+rVV10": 1.91, "HSE06-D3(BJ)": 1.93, "rev-vdW-DF2": 1.48, "RPBE": 0.33, "ωB97M-V": 2.06}, "agreement": "The 4 methods with dispersion agree on the sign, and span 0.58 eV, or 30% of r²SCAN+rVV10's value. RPBE, without dispersion, has the same sign as r²SCAN+rVV10."}], "notes": ["In RPBE and rev-vdW-DF2 a slab has next to no gap where r²SCAN+rVV10 gives it one, so those values are less sure.", "HSE06-D3(BJ)'s values are less sure, since the program warned of the starting surface, the surface with 1 I on its Co atom and 1 Cl fewer, the surface with 2 I on its Co atom and 2 Cl fewer and the surface without its Co atom and 2 Cl (dispersion reference change).", "D3's coefficients for Co switch near these structures, by a step of about 0.05 eV for each such atom, so HSE06-D3(BJ)'s values, and any that build on them, are less sure."], "states": {"about": "All of these are r²SCAN+rVV10's, unless a key names another method. An atom's number is its place in the cell, and a bonded neighbour is any atom within about 1.3 times the sum of the covalent radii. Atoms' moments are Hirshfeld's. A slab's gap and edges are those of the whole thin slab at its k-points, surface states and underside included, so they aren't the material's own. Where a molecule has no bound empty level, its LUMO is a state of its box. The dipole is the whole cell's, and is positive where its positive end is on top. Numbers differ from state to state. Positions are those of the reacting atom, its ligands and their bonded neighbours, or of the atoms around a vacancy, with the vacuum along +z.", "each": [{"state": "the starting surface", "formula": "Co₂₅Cl₅₀", "other_starts_relaxed_by_dft_lie_higher_by_eV": [0.15], "bonded_neighbours_Å": {"Co73": "Cl74 2.19, Cl75 2.19, Cl63 2.30, Cl45 2.39"}, "bonds_that_tie_it_to_the_surface_Å": {"Co73": [2.19, 2.19, 2.3, 2.39]}, "bader_charges_e": {"Co73": 1.1}, "moments_muB": {"cell": 75.0, "Co73": 2.51, "sizes on the other Co": "2.62 to 2.64"}, "gap_eV": {"r²SCAN+rVV10": 1.24, "HSE06-D3(BJ)": 3.71}, "band_edges_from_the_vacuum_eV": {"r²SCAN+rVV10": {"highest_filled": -6.59, "lowest_empty": -5.35}, "HSE06-D3(BJ)": {"highest_filled": -7.79, "lowest_empty": -4.08}}, "dipole_e_Å": -0.15, "positions_Å": "Cl45 9.24 -4.32 13.93; Cl63 7.39 -1.58 14.16; Co73 8.33 -3.00 15.70; Cl74 10.11 -1.91 16.36; Cl75 6.64 -4.23 16.36"}, {"state": "the surface with 1 I on its Co atom and 1 Cl fewer", "formula": "Co₂₅ICl₄₉", "other_starts_relaxed_by_dft_lie_higher_by_eV": [0.04, 0.14, 0.14, 0.14, 0.28], "bonded_neighbours_Å": {"Co73": "Cl74 2.20, Cl63 2.20, Cl45 2.39, I75 2.59"}, "bonds_that_tie_it_to_the_surface_Å": {"Co73": [2.2, 2.2, 2.39]}, "ligands'_bonds_to_metal_atoms_Å": ["I: I75–Co15 2.81, I75–Co17 2.81, I75–Co73 2.59"], "rise_from_its_starting_place_Å": 0.07, "bader_charges_e": {"Co73": 1.01, "I75": -0.35}, "moments_muB": {"cell": 75.0, "Co73": 2.47, "I75": 0.29, "sizes on the other Co": "2.62 to 2.64"}, "gap_eV": {"r²SCAN+rVV10": 1.21, "HSE06-D3(BJ)": 3.46}, "dipole_e_Å": -0.16}, {"state": "the surface with 2 I on its Co atom and 2 Cl fewer", "formula": "Co₂₅I₂Cl₄₈", "other_starts_relaxed_by_dft_lie_higher_by_eV": [0.07, 0.17, 0.17, 0.18], "bonded_neighbours_Å": {"Co72": "Cl73 2.20, Cl45 2.39, I74 2.50, I75 2.59"}, "bonds_that_tie_it_to_the_surface_Å": {"Co72": [2.2, 2.39]}, "ligands'_bonds_to_metal_atoms_Å": ["I: I74–Co17 2.85, I74–Co72 2.50", "I: I75–Co15 2.80, I75–Co17 2.79, I75–Co72 2.59"], "rise_from_its_starting_place_Å": 0.09, "bader_charges_e": {"Co72": 0.89, "I74": -0.39, "I75": -0.34, "sum over the ligands": -0.74}, "moments_muB": {"cell": 75.0, "Co72": 2.44, "I74": 0.25, "I75": 0.29, "sizes on the other Co": "2.60 to 2.64"}, "gap_eV": {"r²SCAN+rVV10": 1.08, "HSE06-D3(BJ)": 3.16}, "band_edges_from_the_vacuum_eV": {"r²SCAN+rVV10": {"highest_filled": -6.39, "lowest_empty": -5.31}, "HSE06-D3(BJ)": {"highest_filled": -7.34, "lowest_empty": -4.18}}, "dipole_e_Å": -0.14, "positions_Å": "Co15 9.97 -1.76 14.04; Co17 6.57 -4.03 14.05; Cl45 9.20 -4.38 13.93; Co72 8.41 -3.12 15.80; Cl73 10.27 -2.12 16.40; I74 6.66 -4.55 16.85; I75 7.21 -1.33 14.35"}, {"state": "HI", "formula": "HI", "bonded_neighbours_Å": {"H1": "I2 1.61"}, "bader_charges_e": {"H1": -0.06, "I2": 0.06}}, {"state": "HCl", "formula": "HCl", "bonded_neighbours_Å": {"H1": "Cl2 1.28"}, "bader_charges_e": {"H1": 0.29, "Cl2": -0.29}}, {"state": "the surface without its Co atom and 2 Cl", "formula": "Co₂₄Cl₄₈", "other_starts_relaxed_by_dft_lie_higher_by_eV": [1.27], "bonded_neighbours_Å": {"Cl62": "Co15 2.32, Co17 2.32", "Cl45": "Co7 2.42, Co17 2.49, Co15 2.49", "Co17": "Cl62 2.32, Cl63 2.32, Cl47 2.35, Cl49 2.49, Cl45 2.49", "Co15": "Cl62 2.32, Cl72 2.32, Cl44 2.35, Cl60 2.49, Cl45 2.49", "Cl72": "Co10 2.32, Co15 2.32", "Co10": "Cl61 2.32, Cl72 2.32, Cl58 2.35, Cl60 2.49, Cl59 2.49"}, "moments_muB": {"cell": 72.0, "sizes on the other Co": "2.62 to 2.64"}, "gap_eV": {"r²SCAN+rVV10": 1.56, "HSE06-D3(BJ)": 3.9}, "dipole_e_Å": 0.01, "positions_Å": "Co10 17.50 11.90 13.64; Co15 14.56 9.95 13.64; Co17 11.62 8.00 13.64; Cl45 14.06 7.51 13.74; Cl62 12.31 10.15 14.15; Cl72 15.25 12.10 14.15"}, {"state": "CoI₂", "formula": "CoI₂", "bonded_neighbours_Å": {"Co1": "I2 2.39, I3 2.39"}, "bader_charges_e": {"Co1": 0.75, "I2": -0.38, "I3": -0.38}, "moments_muB": {"molecule": 3.0, "Co1": 2.52, "I2": 0.24, "I3": 0.24}, "homo_lumo_gap_eV": {"r²SCAN+rVV10": 1.88, "HSE06-D3(BJ)": 3.33}, "positions_Å": "Co1 7.99 8.06 7.90; I2 9.96 9.34 8.32; I3 6.02 6.75 7.53"}, {"state": "CoCl₂", "formula": "CoCl₂", "bonded_neighbours_Å": {"Co1": "Cl2 2.06, Cl3 2.06"}, "bader_charges_e": {"Co1": 1.06, "Cl3": -0.53}, "moments_muB": {"molecule": 3.0, "Co1": 2.58, "Cl2": 0.21, "Cl3": 0.21}}]}, "run_times": ["r²SCAN+rVV10 relaxation in our DFT code, with the learned potential PET-MAD choosing the steps, 18 runs (72 to 75 atoms): 349 to 2,012 s each on 16 vCPUs (AMD EPYC, AMD EPYC 9755, Intel Xeon).", "r²SCAN+rVV10 single point in our DFT code, with a search for lower electronic states, 18 runs (72 to 75 atoms): 265 to 1,226 s each on 16 vCPUs (AMD EPYC, AMD EPYC 9755, Intel Xeon, Intel Xeon 6975P-C).", "search for low forms with the learned potential PET-MAD and D3(BJ), 7 runs (72 to 75 atoms): 535 to 1,461 s each on 16 vCPUs (AMD EPYC, Intel Xeon).", "search for low forms with the learned potential PET-MAD and D3(BJ) (75 atoms): 936 s on 32 vCPUs (AMD EPYC).", "rev-vdW-DF2 single point in our DFT code, with a search for lower electronic states, 5 runs (72 to 75 atoms): 110 to 892 s each on 16 vCPUs (AMD EPYC, AMD EPYC 9755, Intel Xeon 6975P-C).", "RPBE single point in our DFT code, with a search for lower electronic states, 5 runs (72 to 75 atoms): 76 to 450 s each on 16 vCPUs (AMD EPYC, AMD EPYC 9755).", "HSE06-D3(BJ) single point in our DFT code, with a search for lower electronic states, 5 runs (72 to 75 atoms): 45 to 48 s each on one H100.", "ωB97M-V single point in our DFT code, with a search for lower electronic states, 3 runs (72 to 75 atoms): 137 to 149 s each on one H100.", "anneals by molecular dynamics, and relaxations with a learned potential, and not DFT, 4 runs (72 to 75 atoms): 24 to 110 s each on one shared H100.", "search for a molecule's low forms with the learned potential OrbMol-v2, 4 runs (2 to 3 atoms): 9 to 12 s each on 8 vCPUs (AMD EPYC).", "r²SCAN+rVV10 relaxation of a molecule in our DFT code, with the learned potential OrbMol-v2 choosing the steps, 4 runs (2 to 3 atoms): 12 to 206 s each on 16 vCPUs (AMD EPYC).", "r²SCAN+rVV10 single point of a molecule in our DFT code, with a search for lower electronic states, 3 runs (2 to 3 atoms): 37 to 79 s each on 8 vCPUs (AMD EPYC).", "rev-vdW-DF2 single point of a molecule in our DFT code, with a search for lower electronic states, 3 runs (2 to 3 atoms): 21 to 40 s each on 8 vCPUs (AMD EPYC).", "RPBE single point of a molecule in our DFT code, with a search for lower electronic states, 3 runs (2 to 3 atoms): 9 to 25 s each on 8 vCPUs (AMD EPYC).", "HSE06-D3(BJ) single point of a molecule in our DFT code, with a search for lower electronic states, 2 runs (2 atoms): 17 to 23 s each on 8 vCPUs (AMD EPYC).", "ωB97M-V single point of a molecule in our DFT code, with a search for lower electronic states, 2 runs (2 atoms): 60 to 90 s each on 8 vCPUs (AMD EPYC).", "ωB97M-V single point in our DFT code, with a search for lower electronic states (72 atoms): 126 s on one H200.", "r²SCAN+rVV10 single point of a molecule in our DFT code, with a search for lower electronic states (3 atoms): 82 s on 16 vCPUs (Intel Xeon).", "rev-vdW-DF2 single point of a molecule in our DFT code, with a search for lower electronic states (3 atoms): 36 s on 16 vCPUs (Intel Xeon).", "RPBE single point of a molecule in our DFT code, with a search for lower electronic states (3 atoms): 14 s on 16 vCPUs (AMD EPYC).", "HSE06-D3(BJ) single point of a molecule in our DFT code, with a search for lower electronic states (3 atoms): 372 s on 16 vCPUs (Intel Xeon).", "ωB97M-V single point of a molecule in our DFT code, with a search for lower electronic states (3 atoms): 303 s on 16 vCPUs (Intel Xeon).", "HSE06-D3(BJ) single point of a molecule in our DFT code, with a search for lower electronic states (3 atoms): 17 s on one H200.", "ωB97M-V single point of a molecule in our DFT code, with a search for lower electronic states (3 atoms): 27 s on one H200.", "r²SCAN+rVV10 single point of the bulk crystal in our DFT code, with a search for lower electronic states (3 atoms): 8 s on 16 vCPUs (AMD EPYC).", "rev-vdW-DF2 single point of the bulk crystal in our DFT code, with a search for lower electronic states (3 atoms): 6 s on 16 vCPUs (AMD EPYC).", "RPBE single point of the bulk crystal in our DFT code, with a search for lower electronic states (3 atoms): 6 s on 16 vCPUs (AMD EPYC).", "HSE06-D3(BJ) single point of the bulk crystal in our DFT code, with a search for lower electronic states (3 atoms): 100 s on 16 vCPUs (AMD EPYC).", "ωB97M-V single point of the bulk crystal in our DFT code, with a search for lower electronic states (3 atoms): 30 s on one H200."]}